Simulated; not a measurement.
{"formula": "Ca2SnO4", "space_group": "Pbam", "property": "point defect", "of": {"defect": "F on O's site", "site": ["O", "4h", 0.1357, 0.8073, 0.5]}, "method": {"name": "HSE06 supercell at one k-point, with the atoms relaxed from where r²SCAN left them after a search in PBEsol, and corrected for its size, with r²SCAN's changes of energy in a larger supercell of 224 atoms", "program": "VASP 6.6.1, with our DFT code for the band gap and the permittivities, and pydefect 0.10.1 for the correction", "known_error": "Twenty donors' levels were 0.13 eV from measured ones on average, but the eight deeper than 0.1 eV were 0.3 off and the worst 1.2; those tests had no larger supercell and no relaxation in the hybrid."}, "notes": ["Only the nearest neighbours are listed, so longer bonds may be left out. An element's sites are numbered in the order in which the structure lists them.", "The remaining notes are on the crystal's structure and ground state.", "The gap in r²SCAN is typically 20 to 30% too narrow, by our tests."], "caution": "Some of these results are doubtful; see the notes after them.", "structure": {"cell": {"a": 5.743, "b": 9.717, "c": 3.266}, "sites": [["Ca", "4g", 0.0702, 0.3184, 0], ["Sn", "2b", 0, 0, 0.5], ["O", "4g", 0.2274, 0.0483, 0], ["O", "4h", 0.1357, 0.8073, 0.5]], "relaxed_in": "r²SCAN", "starting_structure": "a measured one from the Crystallography Open Database"}, "values": {"host_band_gap_eV": 4.54, "stable_charges": null, "transition_levels": [{"charges": "+1/-1", "above_valence_band_eV": null, "below_conduction_band_eV": null}]}, "ground_state": {"method": "r²SCAN", "program": "our DFT code", "energy_above_hull_meV_per_atom": 0, "magnetic_order": "none"}, "notes_on_the_results": {"notes": ["Charges from +1 to −1 were calculated, in a supercell of 84 atoms whose images lie 11.3 Å apart. There, at one mean-value k-point, away from Γ, VASP relaxed 24 defect structures with PBEsol, and then, with r²SCAN, the best at each charge that the defect held. A relaxation stops, often at its first step in the second functional, once it is predicted to gain under 4 meV more in the first or 8 meV in the second, and that gain is counted. One that runs out of steps may have up to 50 meV left. The size correction (after Kumagai and Oba) uses a static permittivity of 10.6 to 12.8 by axis. Each of two sites of O had its own search through the charges. The numbers here are for the site O2, on which the defect costs least in r²SCAN, to within 0.05 eV, at a charge of 0.", "VASP then relaxed the perfect cell and three of the defect's structures in HSE06, on the same lattice. The perfect cell's atoms moved by up to 0.01 Å, which gained 0.03 eV, and the defect's structures were given the same moves beforehand. The valence-band top is the perfect cell's highest level, moved by r²SCAN's step from its k-point to the true top. The gap of 4.54 eV is HSE06's by our DFT code on r²SCAN's structure, plus the 0.04 eV by which relaxing widened it at the cell's k-point. These values leave out spin–orbit coupling, which hardly changes the ground state's gap.", "With r²SCAN, VASP also relaxed the states that are stable or nearly so in a larger supercell, of 224 atoms whose images lie 15.0 Å apart, and corrected them likewise. That changed their energies by +0.02 eV at +1, 0.00 eV at 0 and +0.02 eV at −1. HSE06 wasn't run in that cell, and its energies at those charges are given the same changes.", "As the Fermi level rises through the gap, the defect's charge seems to go from +1 to −1. (+1/−1) isn't settled: at a charge of 0, the study in r²SCAN, with self-interaction taken out, traps its electron, and the hybrid binds it less than that study does, and by under 0.6 eV if at all, starting from a structure from that study. Whatever that state's energy, the charges +1 and −1 cross 4.22 eV above the valence-band top and 0.31 eV below the conduction-band bottom, so the donor level is at least that deep. The charge of −1 may not be stable at all, since the state at a charge of 0 may lie lower.", "Counting from the valence-band top, the study from r²SCAN's energies, in HSE06's gap of 4.50 eV on r²SCAN's structure, has (+1/0) at 3.89 eV; (0/−1) unsettled at 4.45 eV. That study's energy at a charge of 0 isn't plain r²SCAN's, whose self-interaction tends to spread a carrier. The trapped electron's energy is taken from its orbital, as calculated in the same structure without that carrier. Not all of that study's levels are settled.", "At a charge of +1, it has 1 Sn at 2.22 Å and 4 Ca at 2.41 Å, where O had 1 Sn at 2.02 Å and 4 Ca at 2.36 Å. At a charge of −1, it has 4 Ca at 2.30 to 2.37 Å, 3 O at 2.63 to 2.68 Å and 1 Sn at 2.73 Å, where O had 1 Sn at 2.02 Å and 4 Ca at 2.36 Å, and lies 0.7 Å off the site.", "The defect's own relaxation in HSE06 gained 0.00 eV at +1 and 0.01 eV at −1. With self-interaction taken out, the study in r²SCAN traps an electron 0.61 eV from the conduction-band bottom, at a charge of 0. Methods can differ by half an eV or more on such a carrier, even on one structure.", "The levels on the other site are only for information, and are from r²SCAN's energies in the first supercell, counted from HSE06's valence-band top. On O1 it costs 0.05 eV more in mid-gap, and has (+1/0) at 3.93 eV; (0/−1) unsettled at 4.38 eV.", "These further numbers aren't settled. A state at a charge of 0 isn't counted, since a carrier is bound less than in r²SCAN with its self-interaction taken out. If it is counted, then by HSE06's own states, at +1, 0 and −1, the metastable (+1/0) lies 0.02 eV below the conduction-band bottom.", "HSE06 often makes so wide a gap too narrow, by a few tenths of an eV or, in the widest, by over 2 eV, so levels may lie further from one edge or both than is given, and one just inside the true gap may be missed."]}, "run_times": {"this_property": ["Our DFT code, r²SCAN single point (14 atoms, 60 k-points): 6 s on 4 vCPUs (Intel Xeon 6975P-C).", "Our DFT code, HSE06 single point with band energies (14 atoms, 30 k-points, bands at 7 k-points): 50 s on 16 vCPUs (AMD EPYC).", "Our DFT code, r²SCAN single point with band energies (14 atoms, 135 k-points, bands at 4 k-points): 12 s on 4 vCPUs (AMD EPYC).", "Our DFT code, r²SCAN DFPT Γ-point phonons, permittivity and Born charges with their ground state (14 atoms, 60 k-points, further k-points of its own for the field's response): 73 s on 4 vCPUs (Intel Xeon).", "pydefect, finite-size charge corrections, 33 runs: 2 to 4 s each on 4 vCPUs, summing to 72 s.", "Its runs, timed or not, include those on the perfect crystal, and the semilocal search for the defect's structures."]}}